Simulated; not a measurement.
{"formula": "Nb2GeC", "space_group": "P6_3/mmc", "property": "Bader charges", "method": {"name": "r²SCAN, with Bader's analysis of the density", "program": "our DFT code", "known_error": "In our tests on over 100 crystals, our DFT code's and VASP's mean charges of an element differed by 0.01 e in the median, and by about 0.3 e at most, in perchlorates, where our DFT code's match a calculation with all the electrons."}, "notes": ["A Bader charge is not an oxidation state: in a salt it's usually smaller, and in an alloy it also counts how the atoms share the space.", "Our own script averages the atoms' charges, and gives any maximum of the density on a bond between two like atoms of a non-metal or metalloid to those atoms.", "Electrons between the atoms, as in an electride, count as an atom's unless the density has a maximum there."], "values": {"mean_charges_e": {"Nb": 1.39, "Ge": -0.92, "C": -1.86}, "mean_basin_volumes_Å3": {"Nb": 13.0, "Ge": 19.8, "C": 11.7}}, "structure": {"cell": {"a": 3.265, "c": 12.437}, "sites": [["Nb", "4f", "1/3", "2/3", 0.5934], ["Ge", "2c", "1/3", "2/3", 0.25], ["C", "2a", 0, 0, 0]], "relaxed_in": "r²SCAN", "starting_structure": "a calculated one from the Materials Project"}, "ground_state": {"method": "r²SCAN", "program": "our DFT code", "energy_above_hull_meV_per_atom": 0, "magnetic_order": "none"}, "run_times": {"this_property": ["Our DFT code, r²SCAN single point with Bader charges (8 atoms, 900 k-points): 20 s on 4 vCPUs (AMD EPYC)."]}}